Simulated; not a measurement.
{"formula": "Sc5NS4", "space_group": "I4/m", "property": "orbital make-up of the electronic states", "method": {"name": "r²SCAN, with Löwdin's projections of the states", "program": "our DFT code", "known_error": "In our tests on 61 crystals, our DFT code and VASP agreed within 0.05 eV on a centre and 1 point on a share nine times in ten, but another choice of orbitals often changes a share by 10 to 60% of itself, and typically moves a centre by 0.1 eV, or by 0.3 for an early metal's d and 0.7 for a metal's p."}, "notes": ["Our DFT code projects the states on free atoms' orbitals, made orthogonal by Löwdin's method, and our own script averages over energy, so counts and shares are approximate.", "A shell's centre is the mean energy of the middle 80% of its filled states, over all its element's atoms, and its marks are the means around their 10% and 90% points. Its count includes its share of the bonds, so a formally empty shell has one too.", "What a shell has below the lowest energy that is counted, as in the 2s bands of N, O and F, is left out, so its count can be short.", "Energies are from the Fermi level, and states are counted down to −12 eV. A shell may have gaps between its marks, so its centre is a mean and needn't be a level. Weight in a distant band can pull a mark far out, and the centre too.", "Densities of states are of both spins, and are converged to about 5%, except beside narrow peaks and in dips. Those at the Fermi level are averaged over about 0.1 eV, so beside a steep edge they take in its tail.", "The rest of the states lies in shells that aren't named, such as most elements' outer s, or in no orbital, as between the atoms. Most metals' empty p shells aren't projected on, so their neighbours' counts and shares take in part of that weight.", "The d shell of Sc is wide enough to take in part of the neighbours' states, so its weight in the filled states and at the Fermi level can be too high."], "structure": {"cell": {"a": 8.046, "c": 5.105}, "sites": [["Sc", "2a", 0, 0, 0], ["Sc", "8h", 0.238, 0.4103, 0], ["N", "2b", 0, 0, 0.5], ["S", "8h", 0.094, 0.6967, 0]], "relaxed_in": "r²SCAN", "starting_structure": "a calculated one from the Alexandria database"}, "values": {"filled_shells": {"Sc 3d": {"electrons_per_atom": 1.7, "centre_eV": -3.33, "lower_mark_eV": -6.4, "upper_mark_eV": -0.2}, "N 2p": {"electrons_per_atom": 4.2, "centre_eV": -4.35, "lower_mark_eV": -5.3, "upper_mark_eV": -3.9}, "S 3p": {"electrons_per_atom": 4.8, "centre_eV": -5.51, "lower_mark_eV": -6.9, "upper_mark_eV": -4.2}}, "states_at_the_fermi_level_per_eV_per_atom": 0.49, "mean_states_per_eV_per_atom_in_ranges_from_the_fermi_level": {"−1.5 to 0 eV": 0.26, "−0.3 to 0 eV": 0.45, "0 to 0.3 eV": 0.49, "0 to 1.5 eV": 0.74}, "shares_at_the_fermi_level_percent": {"Sc 3d": 88, "S 3p": 5, "N 2p": 1, "the rest": 6}, "states_at_the_fermi_level_per_eV_per_atom_of_its_element": {"Sc 3d": 0.86, "N 2p": 0.039, "S 3p": 0.06}}, "ground_state": {"method": "r²SCAN", "program": "our DFT code", "energy_above_hull_meV_per_atom": 80, "magnetic_order": "none"}, "notes_on_the_results": {"notes": ["Within 1.5 eV of the Fermi level the density of states, per eV and atom and averaged over about 0.1 eV, is highest (1.19) at the upper end of that range. Within 1.5 eV of the Fermi level it is lowest (0.087) at the lower end of that range."]}, "run_times": {"this_property": ["Our DFT code, r²SCAN single point with density of states (10 atoms, 8×8×8 k-mesh, 15×15×15 k-mesh for the density of states): 28 s on 16 vCPUs (AMD EPYC)."]}}